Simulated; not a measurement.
{"formula": "Rb2PdSb2", "space_group": "Cmcm", "property": "band gap", "method": {"name": "HSE06, without phonons or spin–orbit coupling, but for the values that name the coupling", "program": "dft", "known_error": "In our tests on nine compounds of Pd, Pt or Ir without moments, none an oxide, fluoride or chloride, HSE06 missed the measured gap by 0.3 eV on average, either way."}, "notes": ["HSE06's band edges were sought on its k-mesh, at points where the ground state's bands lie at or near their edges, and where its own levels pointed to a narrower gap. So a place that symmetry doesn't fix is usually taken from those bands, and is only rough.", "The change that spin–orbit coupling makes to the gap is from HSE06 made self-consistent with it.", "Coordinates of k are in the reciprocal axes of the conventional cell."], "values": {"band_gap_eV": 1.27, "gap_type": "indirect", "valence_top_at": "near k = (0, 0.89, 0.48)", "conduction_bottom_at": "near k = (0.52, 0, 0.33)", "least_direct_gap_eV": 1.56, "least_direct_gap_at": "near k = (0.52, 0, 0.33)", "band_gap_with_spin_orbit_eV": 1.26, "least_direct_gap_with_spin_orbit_eV": 1.52}, "structure": {"cell": {"a": 7.161, "b": 14.882, "c": 6.51}, "sites": [["Rb", "4c", 0, 0.1972, 0.25], ["Rb", "4c", 0, 0.599, 0.25], ["Pd", "4a", 0, 0, 0], ["Sb", "8g", 0.1959, 0.8939, 0.25]], "relaxed_in": "r²SCAN+rVV10", "starting_structure": "a calculated one, made by putting other elements into a structure from the Materials Project or the Crystallography Open Database and relaxing it with the learned potential PET-OMat"}, "ground_state": {"method": "r²SCAN+rVV10", "program": "dft", "energy_above_hull_meV_per_atom": 0, "band_gap_eV": 0.95, "band_gap_with_spin_orbit_eV": 0.94, "magnetic_order": "none"}, "run_times": {"this_property": ["HSE06 single point with band energies, 2 runs (10 atoms): 32 s (48 k-points, bands at 6 k-points) and 35 s (3×3×3 k-mesh, bands at 2 k-points) on 16 vCPUs (Intel Xeon).", "HSE06+SOC single point with band energies (10 atoms, 3×3×3 k-mesh, bands at 2 k-points): 2.0 min on 32 vCPUs (Intel Xeon).", "Together these used 82 vCPU-minutes."]}}